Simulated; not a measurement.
{"formula": "K3AgZn2F9", "space_group": "P-3m1", "property": "band gap", "method": {"name": "HSE06, without phonons or spin–orbit coupling", "program": "The DFT code, with its own PAW data", "known_error": "We have no test on such magnets, and in our tests on 44 magnetic insulators of 3d metals HSE06 missed the measured gap by 0.7 eV on average."}, "notes": ["The remaining notes are on the crystal's structure and ground state.", "Without a U, r²SCAN can turn an insulating oxide or halide with moments into a metal.", "r²SCAN can give a metal moments that are too large, or that the real one lacks, and can choose the wrong order."], "caution": "The crystal's structure or ground state is in some doubt; see the notes after the results.", "structure": {"cell": {"a": 5.842, "c": 7.205}, "sites": [["K", "1a", 0, 0, 0], ["K", "2d", "1/3", "2/3", 0.3355], ["Ag", "1b", 0, 0, 0.5], ["Zn", "2d", "1/3", "2/3", 0.8446], ["F", "3e", 0.5, 0, 0], ["F", "6i", 0.1748, 0.8252, 0.6807]], "relaxed_in": "r²SCAN", "starting_structure": "a calculated one from the Alexandria database"}, "values": {"band_gap_eV": 1.23, "gap_type": null, "least_direct_gap_eV": null, "sizes_of_the_largest_moments_within_atomic_spheres_μB": {"Ag": 0.66}}, "ground_state": {"method": "r²SCAN", "program": "dft", "energy_above_hull_meV_per_atom": 24, "band_gap_eV": 0.0, "magnetic_order": "ferromagnetic", "kind_of_order_is_decided_in_this_method": false}, "notes_on_the_results": {"notes": ["By itself the majority spin has a gap of 5.75 eV, and the minority spin one of 1.23.", "The band edges were sought over the whole zone, but the least direct gap wasn't.", "HSE06's state is the lowest that the DFT code found in a search among other orbitals, spin states and valences, in the ground state's cell and magnetic order.", "It lies 19 meV per atom below the state that HSE06 reaches without a search, which has no gap.", "Its orbitals appear to be complex ones, which carry currents even without spin–orbit coupling, since the DFT code gave up the symmetry between k and −k for them.", "Exact exchange can favour those in a structure that is held symmetric, whereas a distortion might favour real orbitals, with another gap.", "The search can miss a lower state, and doesn't try orders of the charges or orbitals that need a larger cell.", "The gap is from a k-mesh of 100 points, and changes by under 1% on one of 294.", "The structure was relaxed as a metal's, since r²SCAN leaves it no gap.", "The remaining notes are on the crystal's structure and ground state.", "The magnetic order is undecided, since the lowest states are too close to rank with confidence.", "The Ag ions lie on a symmetry axis and, by a rough count from the net moment, may have their d level partly filled. Uniform strains that split it led to no clearly lower state, but no run started from a Jahn–Teller distortion that alternates from ion to ion. So r²SCAN could have missed a gap that needs such a distortion, or an order of the orbitals or charges.", "The ground state's Fermi level lies about 0.3 eV below a gap of about 3.4 eV, with 1 hole between them for every 15 atoms."]}, "run_times": {"this_property": ["HSE06 single point (15 atoms, 100 k-points, spin-polarised): 68 s on 16 vCPUs (Intel Xeon).", "HSE06 search for a lower state of the electrons (15 atoms, 100 k-points, spin-polarised): 20 min on 16 vCPUs (Intel Xeon).", "HSE06 single point with a search for the band edges (15 atoms, 100 k-points, spin-polarised): 8.8 min on 16 vCPUs (Intel Xeon).", "HSE06 single point with a search for the band edges, on a denser k-mesh (15 atoms, 294 k-points, spin-polarised): 14 min on 16 vCPUs (Intel Xeon).", "Together these used 12 vCPU-hours."]}}